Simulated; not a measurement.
{"formula": "DyCrTeO6", "space_group": "P-31c", "property": "infrared spectrum", "method": {"name": "r²SCAN+U (U = 1 eV on Cr), from the harmonic vibrations at Γ and the Born charges, with those charges from Berry phases, and with the electronic permittivity in HSE06", "program": "our DFT code", "known_error": "In our tests of r²SCAN on 200 measured infrared and Raman lines of 41 crystals, half of the frequencies were within 1.6% and nine in ten within 7%, soft ones worst, but no intensity was compared with a measurement; none of those tests used our PAW files with 4f in the core or was on a magnet."}, "notes": ["By symmetry, the optical modes are 3A1g + 8Eg, seen in Raman spectra alone; 5A2u + 9Eu, seen in infrared spectra alone; and 4A1u + 5A2g, seen in neither.", "Only a few kinds of bond are examined in naming a mode's motion, so it may also stretch others.", "The magnetic order has less symmetry than the atoms, and the modes are averaged over its domains, so any splitting that it causes is left out.", "The lines are at their harmonic, transverse frequencies. Stability away from Γ wasn't calculated. Intensities are areas, averaged over directions and for a mole of the formula as it's written. A relative one has the largest as 100, and is null where symmetry forbids the line. Brackets give the direction of the field that is absorbed. Only the main shares of the kinetic energy are given.", "The values leave out spin–orbit coupling.", "The remaining notes are on the crystal's structure and ground state.", "Dy is calculated as trivalent, with its 4f electrons held in the core, so their moment and levels are left out. Its PAW file is pslibrary's, regenerated with an added f projector that was set by agreement with VASP.", "In our tests on oxides, the gap in r²SCAN with a U missed measured ones by 0.5 eV on average, and was about as often too wide as too narrow.", "The ground state's values with spin–orbit coupling are our DFT code's without it, plus the changes that VASP finds in r²SCAN+U, since our DFT code can't add it with our PAW files that hold 4f electrons in the core.", "r²SCAN+U can choose the wrong magnetic order, or give one to a crystal that really has none."], "caution": "Some of these results are doubtful; see the notes after them.", "structure": {"cell": {"a": 5.119, "c": 9.716}, "sites": [["Dy", "2b", 0, 0, 0], ["Cr", "2c", "1/3", "2/3", 0.25], ["Te", "2d", "2/3", "1/3", 0.25], ["O", "12i", 0.009, 0.3653, 0.6401]], "relaxed_in": "r²SCAN+U (U = 1 eV on Cr)", "starting_structure": "a calculated one from the Materials Project"}, "values": {"infrared_active_lines": 14, "strongest_line_cm-1": 473, "its_intensity_km_per_mol": 2312, "total_intensity_km_per_mol": 6621, "highest_polar_longitudinal_frequency_cm-1": 748, "lines": [{"frequency_cm-1": 106, "symmetry": "Eu (⊥ c)", "relative_intensity": 0, "raman_active": false, "kinetic_energy": "Dy 99%"}, {"frequency_cm-1": 110, "symmetry": "Eg", "relative_intensity": null, "raman_active": true, "kinetic_energy": "Te 49%, O 32%, Cr 19%"}, {"frequency_cm-1": 142, "symmetry": "Eu (⊥ c)", "relative_intensity": 13, "raman_active": false, "kinetic_energy": "Dy 62%, Te 17%"}, {"frequency_cm-1": 145, "symmetry": "A2u (∥ c)", "relative_intensity": 10, "raman_active": false, "kinetic_energy": "Dy 54%, O 33%"}, {"frequency_cm-1": 146, "symmetry": "A2g", "relative_intensity": null, "raman_active": false, "kinetic_energy": "Te 57%, O 32%"}, {"frequency_cm-1": 176, "symmetry": "A1u", "relative_intensity": null, "raman_active": false, "kinetic_energy": "Dy 98%"}, {"frequency_cm-1": 214, "symmetry": "A2g", "relative_intensity": null, "raman_active": false, "kinetic_energy": "Cr 66%, Te 22%"}, {"frequency_cm-1": 217, "symmetry": "A2u (∥ c)", "relative_intensity": 1, "raman_active": false, "kinetic_energy": "Cr 53%, Te 37%"}, {"frequency_cm-1": 225, "symmetry": "Eu (⊥ c)", "relative_intensity": 1, "raman_active": false, "kinetic_energy": "O 98%"}, {"frequency_cm-1": 265, "symmetry": "Eg", "relative_intensity": null, "raman_active": true, "kinetic_energy": "O 95%"}, {"frequency_cm-1": 289, "symmetry": "A2u (∥ c)", "relative_intensity": 3, "raman_active": false, "kinetic_energy": "O 78%"}, {"frequency_cm-1": 327, "symmetry": "A2g", "relative_intensity": null, "raman_active": false, "kinetic_energy": "O 87%"}, {"frequency_cm-1": 334, "symmetry": "Eu (⊥ c)", "relative_intensity": 28, "raman_active": false, "kinetic_energy": "O 82%, Te 17%"}, {"frequency_cm-1": 350, "symmetry": "A1u", "relative_intensity": null, "raman_active": false, "kinetic_energy": "O 100%"}, {"frequency_cm-1": 352, "symmetry": "Eg", "relative_intensity": null, "raman_active": true, "kinetic_energy": "O 79%, Te 21%"}, {"frequency_cm-1": 377, "symmetry": "Eu (⊥ c)", "relative_intensity": 0, "raman_active": false, "kinetic_energy": "Cr 59%, Te 27%"}, {"frequency_cm-1": 383, "symmetry": "A1g", "relative_intensity": null, "raman_active": true, "kinetic_energy": "O 100%"}, {"frequency_cm-1": 385, "symmetry": "Eg", "relative_intensity": null, "raman_active": true, "kinetic_energy": "Cr 63%, Te 18%, O 18%"}, {"frequency_cm-1": 473, "symmetry": "Eu (⊥ c)", "relative_intensity": 100, "raman_active": false, "kinetic_energy": "O 82%, Cr 16%", "motion": "stretches Cr–O"}, {"frequency_cm-1": 488, "symmetry": "Eg", "relative_intensity": null, "raman_active": true, "kinetic_energy": "O 88%", "motion": "stretches Cr–O"}, {"frequency_cm-1": 502, "symmetry": "Eu (⊥ c)", "relative_intensity": 32, "raman_active": false, "kinetic_energy": "O 95%", "motion": "stretches Cr–O"}, {"frequency_cm-1": 511, "symmetry": "Eg", "relative_intensity": null, "raman_active": true, "kinetic_energy": "O 95%", "motion": "stretches Cr–O"}, {"frequency_cm-1": 527, "symmetry": "A2u (∥ c)", "relative_intensity": 25, "raman_active": false, "kinetic_energy": "O 73%, Cr 24%", "motion": "stretches Cr–O"}, {"frequency_cm-1": 548, "symmetry": "A2g", "relative_intensity": null, "raman_active": false, "kinetic_energy": "O 88%", "motion": "stretches Cr–O"}, {"frequency_cm-1": 583, "symmetry": "Eu (⊥ c)", "relative_intensity": 15, "raman_active": false, "kinetic_energy": "O 98%", "motion": "stretches Te–O"}, {"frequency_cm-1": 587, "symmetry": "A1g", "relative_intensity": null, "raman_active": true, "kinetic_energy": "O 100%", "motion": "stretches Cr–O"}, {"frequency_cm-1": 593, "symmetry": "A1u", "relative_intensity": null, "raman_active": false, "kinetic_energy": "O 100%", "motion": "stretches Cr–O"}, {"frequency_cm-1": 610, "symmetry": "Eg", "relative_intensity": null, "raman_active": true, "kinetic_energy": "O 98%", "motion": "stretches Te–O"}, {"frequency_cm-1": 611, "symmetry": "A2u (∥ c)", "relative_intensity": 39, "raman_active": false, "kinetic_energy": "O 85%", "motion": "stretches Te–O"}, {"frequency_cm-1": 665, "symmetry": "Eu (⊥ c)", "relative_intensity": 20, "raman_active": false, "kinetic_energy": "O 94%", "motion": "stretches Te–O"}, {"frequency_cm-1": 681, "symmetry": "Eg", "relative_intensity": null, "raman_active": true, "kinetic_energy": "O 94%", "motion": "stretches Te–O"}, {"frequency_cm-1": 714, "symmetry": "A1u", "relative_intensity": null, "raman_active": false, "kinetic_energy": "O 99%", "motion": "stretches Te–O"}, {"frequency_cm-1": 721, "symmetry": "A1g", "relative_intensity": null, "raman_active": true, "kinetic_energy": "O 100%", "motion": "stretches Te–O"}, {"frequency_cm-1": 745, "symmetry": "A2g", "relative_intensity": null, "raman_active": false, "kinetic_energy": "O 80%", "motion": "stretches Te–O"}]}, "ground_state": {"method": "r²SCAN+U", "program": "our DFT code", "energy_above_hull_meV_per_atom": 0, "magnetic_order_without_4f_moments": "antiferromagnetic"}, "notes_on_the_results": {"notes": ["The field's k-mesh was a little too coarse. So HSE06's response is corrected by half of the change that PBEsol+U shows from that mesh to a converged one, since HSE06's electronic permittivity changed by about that share in our tests. Uncorrected, the mean electronic permittivity is 3.76. In our tests HSE06's electronic permittivity was 5% below the measured one in MnO, and 7 to 25% below PBEsol+U's in four oxides.", "The Born charges, as means over directions and each element's atoms, are 4.37 for Dy, 2.93 for Cr, 5.06 for Te and −2.06 for O. A line's dipole needn't follow from the mean Born charges, since their principal values run from 1.99 to 3.41 for Cr and from −2.68 to −1.12 for O.", "The remaining notes are on the crystal's structure and ground state.", "Learned potentials relaxed some other structures of this formula and put them higher, and DFT didn't calculate them, so one may still be lower."]}, "run_times": {"this_property": ["Our DFT code, r²SCAN+U finite-difference Γ-point phonons with their ground state (36 atoms, 24 k-points, spin-polarised): 58 min on 16 vCPUs (Intel Xeon).", "Our DFT code, r²SCAN+U single point with Berry-phase polarisation, 28 runs (36 atoms, 45 k-points, spin-polarised): 15 s to 2.0 min each on 16 vCPUs, summing to 35 min.", "Our DFT code, HSE06 single point (36 atoms, 6 k-points, spin-polarised): 4.2 min on 16 vCPUs (Intel Xeon).", "Our DFT code, HSE06 DFPT permittivity and Born charges with their ground state (36 atoms, 6 k-points, spin-polarised): 21 min on 32 vCPUs (Intel Xeon).", "Our DFT code, PBEsol+U single point (36 atoms, 24 k-points, spin-polarised): 56 s on 4 vCPUs (AMD EPYC).", "Our DFT code, PBEsol+U single point (36 atoms, 90 k-points, spin-polarised): 78 s on 16 vCPUs (Intel Xeon).", "Our DFT code, PBEsol+U single point with band energies, 2 runs (36 atoms, 90 k-points, spin-polarised): 67 s (bands at 10 k-points) and 97 s (bands at 47 k-points) on 16 vCPUs (Intel Xeon).", "Our DFT code, PBEsol+U DFPT permittivity and Born charges with their ground state, 2 runs (36 atoms, spin-polarised): 76 s (6 k-points) and 22 min (45 k-points, 96-point k-mesh for the field's response in a reduced basis) on 16 vCPUs.", "Together these used 44 vCPU-hours."]}}